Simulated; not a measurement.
{"material": "amorphous SiO₂/largely crystalline HfO₂ with an oxide layer of 50% Ce and 50% Gd", "family": "dipole layers between amorphous silica and largely crystalline hafnia", "design": {"dopant": "Ce", "codopant": "Gd", "share": 50}, "added_cations_1e14_per_cm2": {"Ce": 3.63, "Gd": 3.63}, "method": "Learned potentials made this structure. NEP89 quenched the two films, and PET-MAD relaxed them, and then, with every mass set to 25 u, melted the middle of the stack at 5000 K, held it at 3200 K for 4.5 ps, cooled it to 1400 K in 9 ps and then to 100 K, and relaxed it. r²SCAN in VASP at 420 eV (PAW, Γ point, dipole correction) then relaxed it for up to 12 steps, towards 0.12 eV/Å. Atoms tagged 0 stayed where the potentials put them, and those tagged 2 moved as one body. A threshold shift is the vacuum step of a blank, which is the same stack with a layer of HfO₂, less this stack's. The learned potential is poor for open 4f shells, so it melted Y in place of Gd, and only the DFT relaxation tells the two apart. There Gd is trivalent, with its 4f electrons held in the core, so their levels are left out of the gap. Our DFT code has no PAW file of Eu, Gd or Yb with 4f in the core, so VASP calculated these cells. The undoped ones are our DFT code's.", "check_against_measurements": "This method missed its check: for six elements, differences between mean shifts were 0.32 V off, where 0.25 was allowed and predicting no change gives 0.44. That supports a large change's direction, and not its size. The other quantities are unchecked. No measured shift was compared for Ce. Measured with Gd alone, in other stacks: about −0.35 V from a cap of unknown dose, though +0.11 V without the gate's silicon overlayer (Caraveo-Frescas et al., Applied Physics Letters, 2012).", "limits": "There is no silicon channel, gate metal or fixed charge, and the layer was put at the interface by hand. The potentials have no explicit long-range electrostatics. PET-MAD's energies favour large dipoles more than r²SCAN's do, so it probably exaggerates differences between layers. The slab's free faces can set its gap. The melt's height is fixed by an assumed volume for each oxide, which the added thickness mostly repeats.", "note": "This is one small glass. Its step scatters from glass to glass by 0.6 to 1.2 V, depending on the layer, so only the mean of many is a prediction. A state's shares are of its weight inside VASP's PAW spheres, and another division would give other shares.", "zero_of_the_shifts": "The blank only adds HfO₂ to HfO₂, which should shift nothing, yet its vacuum step lies 0.26 ± 0.05 V from that of the stack with no layer, for an unknown cause. So the zero of these shifts is unsure by about that much, and those from the blank were mostly more negative than the measured ones.", "threshold_shift_of_all_cells_V": {"mean": -0.372, "standard_error": 0.061, "cells": 125, "mean_from_the_stack_with_no_layer": -0.116}, "r2SCAN": {"vacuum_step_hafnia_less_silica_eV": -0.537, "slab_gap_eV": 1.163, "highest_filled_state_shares": {"O": 0.94, "Si": 0.0, "Hf": 0.06, "Ce": 0.0, "Gd": 0.0}, "lowest_empty_state_shares": {"O": 0.01, "Si": 0.0, "Hf": 0.0, "Ce": 0.99, "Gd": 0.0}, "threshold_shift_V": -1.022, "largest_force_left_eV_per_angstrom": 0.106, "dopants": {"Ce": {"effective_coordination_number": 4.69, "oxygen_bond_angstrom": 2.212, "share_of_its_oxygens_on_Si": 0.31, "share_of_its_oxygens_on_Hf": 0.38}, "Gd": {"effective_coordination_number": 5.06, "oxygen_bond_angstrom": 2.292, "share_of_its_oxygens_on_Si": 0.47, "share_of_its_oxygens_on_Hf": 0.42}}, "Si_O_Si_bridges": 40, "oxygens_on_one_Si": 16, "O_O_bonds": 0}, "structure_from_the_learned_potentials": {"cell_angstrom": [10.5, 10.5, 30.0], "elements": "O O Si O O O O Si Si O O Si O O O Si O O Si Si Si O O Si O O O Si O O Si Si O O O O O Si Si O O O Si Si O O Si O O Si O O O O O O O O O Si O Si Si O O O O Si Si O O Si O Hf O Hf O Hf Hf O O Hf Hf O O O O Hf O O O O O O O Hf O Hf O Hf O Hf O O Hf O O Hf O O O Hf O Hf O O O O O Hf O O O Hf O O O O Hf Hf O Hf Hf Hf O O O Hf O O O O O Hf Ce Gd Ce O Gd O Ce Ce O O O O O O O O Gd O Gd O O O", "tags": "0111010001010011100100100000110011000100101011101110101000011010111101111122111211212222112221121111121221112222222211111211121212211212222112221111111111111111111111", "positions_angstrom": [[2.293, 9.936, 7.448], [7.45, 0.104, 10.555], [4.243, 6.237, 11.789], [2.931, 5.768, 10.871], [10.026, 10.475, 7.653], [9.499, 6.556, 12.407], [7.614, 9.796, 6.344], [3.198, 8.731, 6.854], [0.568, 2.601, 8.921], [7.19, 3.37, 14.352], [9.346, 1.275, 5.556], [7.803, 1.98, 13.707], [1.461, 1.271, 8.929], [9.196, 4.045, 5.688], [6.723, 0.789, 13.759], [6.871, 6.531, 9.921], [5.585, 6.411, 10.918], [6.15, 9.936, 8.5], [1.002, 10.329, 8.347], [9.657, 2.549, 11.339], [3.392, 6.002, 7.73], [3.493, 7.612, 8.006], [3.552, 3.284, 11.095], [0.441, 7.893, 6.053], [5.853, 1.203, 6.538], [0.282, 7.858, 7.695], [1.754, 5.787, 7.796], [6.083, 5.442, 6.995], [7.595, 7.984, 10.087], [4.882, 0.357, 10.756], [0.398, 6.431, 8.505], [9.341, 2.633, 6.477], [8.038, 5.471, 10.392], [8.323, 2.244, 12.186], [2.081, 8.043, 5.781], [0.166, 2.857, 7.379], [4.703, 9.292, 6.372], [2.948, 4.339, 10.013], [6.062, 10.117, 6.883], [10.09, 9.16, 5.472], [4.357, 2.363, 13.507], [6.029, 2.026, 8.999], [3.61, 3.558, 12.716], [9.2, 10.286, 6.248], [0.798, 9.609, 9.788], [1.503, 3.779, 9.555], [0.429, 10.245, 11.266], [9.614, 5.577, 7.909], [8.549, 9.508, 15.743], [2.666, 1.599, 17.694], [9.653, 2.513, 9.716], [6.267, 6.156, 8.438], [3.792, 7.561, 12.59], [4.55, 5.86, 6.528], [1.612, 9.694, 12.211], [10.116, 6.56, 5.541], [7.469, 5.895, 6.222], [5.995, 3.833, 6.999], [8.076, 2.392, 7.456], [6.085, 0.521, 9.726], [1.947, 6.216, 14.163], [9.087, 5.544, 6.333], [7.923, 9.178, 11.201], [3.85, 4.76, 8.699], [9.537, 9.399, 11.54], [2.151, 3.753, 13.389], [4.446, 4.993, 12.867], [1.52, 4.683, 14.596], [6.465, 2.39, 7.481], [0.22, 1.33, 11.635], [0.148, 6.343, 10.113], [9.491, 5.586, 11.12], [4.559, 8.174, 19.78], [8.055, 0.682, 20.412], [4.668, 0.537, 22.519], [8.16, 1.799, 24.098], [9.585, 2.731, 17.243], [1.224, 5.993, 20.31], [6.468, 3.62, 18.925], [6.406, 2.95, 24.526], [6.874, 3.939, 16.912], [6.506, 8.578, 19.411], [9.906, 4.385, 22.995], [3.78, 2.825, 17.536], [4.667, 5.787, 22.513], [9.913, 0.508, 24.472], [1.157, 0.542, 22.514], [4.662, 7.046, 24.095], [1.18, 4.827, 18.614], [6.557, 7.004, 20.66], [9.916, 8.2, 24.524], [8.163, 8.515, 22.711], [4.665, 8.514, 22.706], [6.576, 9.868, 20.925], [8.155, 7.263, 18.73], [4.661, 1.799, 24.098], [1.671, 1.399, 16.432], [4.645, 6.08, 20.453], [4.494, 9.484, 14.683], [8.771, 3.81, 15.666], [5.918, 8.386, 17.488], [1.158, 1.8, 24.096], [3.088, 7.338, 16.924], [1.157, 3.266, 22.705], [1.159, 7.05, 24.091], [2.396, 9.649, 20.571], [2.986, 6.525, 19.314], [10.304, 3.391, 19.022], [6.417, 0.509, 24.469], [4.66, 3.261, 22.703], [2.909, 5.757, 24.457], [9.913, 9.637, 22.998], [8.156, 5.792, 22.514], [2.908, 4.38, 22.992], [8.157, 3.266, 22.707], [1.152, 5.79, 22.511], [1.63, 2.068, 19.009], [6.358, 4.538, 20.78], [9.876, 7.09, 20.658], [9.751, 8.562, 19.217], [8.333, 4.425, 18.988], [2.91, 8.197, 24.523], [0.317, 10.198, 18.457], [3.159, 5.34, 17.542], [10.103, 4.576, 20.781], [6.411, 5.757, 24.471], [2.936, 4.858, 20.969], [6.41, 8.199, 24.528], [2.891, 8.687, 18.779], [6.416, 9.632, 23.0], [8.168, 0.542, 22.516], [0.992, 0.524, 20.234], [8.266, 5.892, 20.425], [6.409, 4.384, 22.997], [5.968, 1.306, 16.459], [9.908, 2.951, 24.524], [2.91, 0.508, 24.465], [8.162, 7.047, 24.099], [2.909, 2.949, 24.523], [0.104, 8.31, 14.158], [5.041, 5.169, 18.624], [1.162, 8.517, 22.701], [9.907, 5.758, 24.467], [2.913, 9.633, 22.998], [4.061, 7.402, 14.915], [5.141, 3.111, 15.627], [6.721, 6.304, 16.85], [9.857, 9.806, 20.853], [10.172, 0.668, 16.4], [9.786, 1.849, 20.232], [1.113, 7.62, 12.655], [6.476, 9.966, 15.909], [10.456, 4.352, 14.764], [6.353, 7.52, 15.07], [8.405, 5.859, 15.658], [7.254, 8.758, 12.596], [10.024, 4.125, 11.613], [9.054, 1.82, 14.768], [2.264, 4.453, 16.003], [4.724, 5.433, 16.024], [4.816, 0.221, 12.85], [6.748, 1.857, 19.591], [8.481, 7.719, 14.14], [1.036, 7.733, 18.927], [8.092, 9.897, 18.834], [3.23, 0.096, 18.096]]}, "structure_after_r2SCAN": {"cell_angstrom": [10.5, 10.5, 30.0], "elements": "O O Si O O O O Si Si O O Si O O O Si O O Si Si Si O O Si O O O Si O O Si Si O O O O O Si Si O O O Si Si O O Si O O Si O O O O O O O O O Si O Si Si O O O O Si Si O O Si O Hf O Hf O Hf Hf O O Hf Hf O O O O Hf O O O O O O O Hf O Hf O Hf O Hf O O Hf O O Hf O O O Hf O Hf O O O O O Hf O O O Hf O O O O Hf Hf O Hf Hf Hf O O O Hf O O O O O Hf Ce Gd Ce O Gd O Ce Ce O O O O O O O O Gd O Gd O O O", "tags": "0111010001010011100100100000110011000100101011101110101000011010111101111122111211212222112221121111121221112222222211111211121212211212222112221111111111111111111111", "positions_angstrom": [[2.293, 9.936, 7.448], [7.489, 0.08, 10.532], [4.218, 6.251, 11.74], [2.908, 5.778, 10.826], [10.026, 10.475, 7.653], [9.567, 6.522, 12.393], [7.614, 9.796, 6.344], [3.198, 8.731, 6.854], [0.568, 2.601, 8.921], [7.146, 3.284, 14.248], [9.346, 1.275, 5.556], [7.665, 1.853, 13.611], [1.461, 1.271, 8.929], [9.196, 4.045, 5.688], [6.493, 0.739, 13.635], [6.874, 6.546, 9.914], [5.573, 6.44, 10.899], [6.15, 9.936, 8.5], [1.002, 10.329, 8.347], [9.616, 2.508, 11.318], [3.392, 6.002, 7.73], [3.493, 7.612, 8.006], [3.564, 3.291, 11.049], [0.441, 7.893, 6.053], [5.853, 1.203, 6.538], [0.282, 7.858, 7.695], [1.754, 5.787, 7.796], [6.083, 5.442, 6.995], [7.625, 7.986, 10.069], [4.905, 0.305, 10.758], [0.398, 6.431, 8.505], [9.341, 2.633, 6.477], [8.027, 5.477, 10.4], [8.28, 2.14, 12.127], [2.081, 8.043, 5.781], [0.166, 2.857, 7.379], [4.703, 9.292, 6.372], [2.93, 4.34, 9.988], [6.062, 10.117, 6.883], [10.09, 9.16, 5.472], [4.246, 2.347, 13.459], [6.029, 2.026, 8.999], [3.562, 3.567, 12.665], [9.2, 10.286, 6.248], [0.851, 9.597, 9.787], [1.479, 3.789, 9.554], [0.488, 10.268, 11.258], [9.614, 5.577, 7.909], [8.515, 9.295, 15.708], [2.661, 1.396, 17.555], [9.643, 2.477, 9.694], [6.267, 6.156, 8.438], [3.729, 7.562, 12.537], [4.55, 5.86, 6.528], [1.728, 9.78, 12.187], [10.116, 6.56, 5.541], [7.469, 5.895, 6.222], [5.995, 3.833, 6.999], [8.076, 2.392, 7.456], [6.109, 0.514, 9.733], [1.815, 6.165, 14.071], [9.087, 5.544, 6.333], [7.977, 9.167, 11.198], [3.85, 4.76, 8.699], [9.609, 9.396, 11.521], [2.07, 3.748, 13.248], [4.393, 5.011, 12.838], [1.441, 4.613, 14.502], [6.465, 2.39, 7.481], [0.236, 1.342, 11.618], [0.147, 6.327, 10.107], [9.49, 5.561, 11.106], [4.636, 7.96, 19.631], [8.157, 0.47, 20.304], [4.764, 0.343, 22.392], [8.256, 1.605, 23.971], [9.633, 2.558, 17.132], [1.302, 5.788, 20.214], [6.581, 3.436, 18.855], [6.502, 2.756, 24.4], [6.943, 3.779, 16.836], [6.579, 8.398, 19.308], [10.002, 4.191, 22.869], [3.7, 2.694, 17.392], [4.763, 5.593, 22.387], [10.009, 0.314, 24.346], [1.252, 0.348, 22.388], [4.758, 6.852, 23.968], [1.266, 4.6, 18.524], [6.629, 6.809, 20.528], [10.011, 8.006, 24.398], [8.259, 8.321, 22.585], [4.761, 8.32, 22.58], [6.661, 9.677, 20.807], [8.215, 7.068, 18.626], [4.757, 1.605, 23.971], [1.698, 1.177, 16.272], [4.724, 5.885, 20.341], [4.431, 9.291, 14.644], [8.739, 3.613, 15.597], [5.999, 8.251, 17.364], [1.253, 1.606, 23.97], [3.142, 7.155, 16.856], [1.253, 3.072, 22.579], [1.255, 6.856, 23.965], [2.472, 9.446, 20.438], [3.052, 6.322, 19.206], [10.357, 3.189, 18.924], [6.512, 0.315, 24.343], [4.756, 3.067, 22.576], [3.005, 5.563, 24.331], [10.009, 9.443, 22.872], [8.252, 5.598, 22.388], [3.004, 4.186, 22.866], [8.253, 3.071, 22.581], [1.247, 5.596, 22.385], [1.653, 1.853, 18.873], [6.463, 4.35, 20.677], [9.952, 6.892, 20.545], [9.833, 8.354, 19.107], [8.428, 4.24, 18.894], [3.006, 8.003, 24.397], [0.395, 9.979, 18.348], [3.174, 5.076, 17.505], [10.194, 4.38, 20.666], [6.506, 5.563, 24.344], [3.022, 4.663, 20.847], [6.506, 8.005, 24.402], [2.951, 8.489, 18.666], [6.512, 9.438, 22.874], [8.264, 0.348, 22.39], [1.064, 0.318, 20.124], [8.349, 5.71, 20.319], [6.504, 4.19, 22.871], [6.002, 1.152, 16.413], [10.004, 2.757, 24.398], [3.006, 0.314, 24.339], [8.258, 6.853, 23.972], [3.005, 2.755, 24.396], [0.176, 8.377, 14.096], [5.085, 4.916, 18.547], [1.258, 8.323, 22.574], [10.002, 5.564, 24.341], [3.009, 9.439, 22.872], [4.044, 7.176, 14.884], [5.153, 2.952, 15.552], [6.75, 6.146, 16.767], [9.954, 9.603, 20.738], [10.169, 0.446, 16.289], [9.868, 1.642, 20.11], [1.148, 7.638, 12.583], [6.418, 9.81, 15.742], [10.405, 4.184, 14.677], [6.326, 7.301, 14.966], [8.432, 5.684, 15.617], [7.362, 8.695, 12.6], [9.964, 4.085, 11.593], [8.887, 1.616, 14.702], [2.257, 4.421, 15.869], [4.757, 5.253, 15.981], [4.426, 0.148, 12.806], [6.894, 1.68, 19.481], [8.54, 7.605, 14.14], [1.11, 7.516, 18.824], [8.194, 9.694, 18.743], [3.275, -0.09, 17.965]]}, "run_times": ["melt and quench of 2 cells with the learned potential PET-MAD, 64 runs (166 atoms): 2,301 to 6,951 s each on 4 vCPUs (AMD EPYC, Intel Xeon).", "r²SCAN relaxation in VASP, 128 runs (166 atoms): 1,410 to 22,341 s each on 16 vCPUs (AMD EPYC, Intel Xeon).", "HSE06 single point in VASP, 4 runs (166 atoms): 1,555 to 2,785 s each on 16 vCPUs (AMD EPYC, Intel Xeon)."]}